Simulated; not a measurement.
{"material": "amorphous Ge₃₁As₁₉Se₅₀", "family": "selector and phase-change alloys", "design": {"base": "Se", "second": "As", "second_percent": 19, "third": "Ge", "third_percent": 31, "fourth": null, "fourth_percent": 0}, "nominal_atomic_percent": {"As": 19.0, "Ge": 31.0, "Se": 50.0}, "method": "One cell of this glass, which learned potentials quenched from the melt and DFT then relaxed. One cell's values scatter about the glass's. The melts were cooled under a load, which was chosen to bring six trial glasses near their measured densities. So fast a quench leaves more disorder than a real glass has, and the composition may really crystallise or unmix. VASP then calculated the cells in r²SCAN+rVV10 at one k-point, without spin. A cell counts as relaxed if no force is over 0.15 eV/Å. A learned potential proposes how the ions follow a strain or a field, and directions in which it slides are pinned. That can leave one cell's modulus a fifth too high. The moduli are Voigt's averages, an upper bound. Neighbours are counted within 0.4 Å of the sum of their covalent radii but not across four-membered rings, and their means are over the atoms. The mean bond length averages each kind of bond's median. The formation energy is from the elements' crystals and molecules, whose runs had their own cutoff and k-meshes, with no correction. The electrons' responses are plain r²SCAN's. The spectrum is of independent electrons on a finer mesh, with the empty bands raised by HSE06's shift. Tauc's line is fitted where α is 100,000 to 400,000 per cm. The index is at 1550 nm, from that spectrum alone. The index leaves out the defects' absorption, below the Tauc gap or under 0.25 eV in r²SCAN. A nearly gapless cell's index can be a fifth from the others'.", "check_against_measurements": {"summary": "Against measurements on chalcogenide films and glasses, this method's mean error, and its root-mean-square error in a change, were: density 3% low and 4% (32 cases, and 1 with no value); Young's modulus 14% low and 20% (32 cases); index 7% high and 11% (18 cases); dielectric constant κ 4% high and 24% (8 cases, and 2 with no value); Tauc gap 22% low and 29% (27 cases). Over amorphous materials of all sorts, they were 1% high and 2% for 50 bond lengths, and 1% high and 13% for 53 coordination numbers. Between like materials the Tauc gap did no better than predicting no change. There were too few cases to judge dielectric constant κ. No formation energy or thermal conductivity was compared.", "properties": {"density": {"bar": "met", "least_change_taken_as_resolved": "10%"}, "Young's modulus": {"bar": "missed, with an error in a change of 20%, against a bar of 13% and 44% for predicting no change", "least_change_taken_as_resolved": "22%"}, "refractive index": {"bar": "missed, with an error in a change of 11%, against a bar of 3.5% and 22% for predicting no change", "least_change_taken_as_resolved": "13%"}, "mean bond length": {"bar": "missed, with an error in a change of 2.7% among films, against a bar of 2% and 22% for predicting no change", "least_change_taken_as_resolved": "4%"}, "mean coordination number": {"bar": "missed, with an error in a change of 13% (15% among films), against a bar of 10% and 69% for predicting no change", "least_change_taken_as_resolved": "17%"}}, "failed": {"Tauc gap, between like materials": "an error in a change of 29%, against a bar of 9% and 24% for predicting no change"}}, "atoms_in_the_cell": {"As": 18, "Ge": 30, "Se": 48}, "density_g_per_cm3": 4.53, "youngs_modulus_gpa": 22.58, "mean_coordination": 2.812, "mean_bond_length_angstrom": 2.435, "formation_energy_ev_per_atom": -0.107, "static_dielectric_constant": 13.41, "refractive_index": 3.078, "tauc_gap_ev": 1.07, "bulk_modulus_gpa": 16.594, "shear_modulus_gpa": 8.867, "electronic_dielectric_constant": 8.612, "hse06_gap_between_levels_at_gamma_ev": 0.942, "failures": [], "structure_from_the_learned_potential": {"cubic_cell_side_angstrom": 13.869, "positions_angstrom": {"As": [[13.639, 2.773, 0.47], [9.6, 0.82, 2.104], [12.931, 13.558, 12.995], [11.584, 1.109, 11.425], [5.998, 11.523, 11.543], [4.471, 10.281, 13.11], [3.885, 11.199, 2.634], [7.41, 8.278, 12.825], [7.525, 6.135, 4.212], [12.984, 1.687, 4.971], [11.034, 10.349, 11.178], [2.357, 3.127, 11.666], [6.942, 9.423, 10.66], [12.102, 13.731, 6.445], [1.739, 1.521, 13.462], [11.386, 11.677, 13.298], [8.526, 7.693, 2.633], [13.027, 9.802, 9.845]], "Ge": [[6.829, 10.037, 0.618], [9.774, 4.706, 10.548], [9.403, 1.774, 12.44], [4.43, 7.039, 9.413], [5.097, 12.068, 9.278], [8.416, 13.033, 0.658], [12.726, 4.764, 3.576], [7.983, 2.931, 5.444], [2.363, 9.328, 3.207], [9.229, 13.526, 4.293], [3.041, 4.259, 0.98], [1.258, 10.204, 0.14], [1.569, 5.404, 8.513], [1.36, 9.281, 6.349], [11.465, 7.521, 4.849], [7.987, 6.068, 7.726], [4.788, 4.93, 6.521], [12.554, 3.225, 12.149], [6.249, 4.626, 2.734], [1.109, 12.46, 4.573], [2.492, 12.536, 11.634], [0.898, 2.437, 6.545], [9.017, 10.317, 9.662], [2.563, 0.889, 8.743], [9.382, 4.583, 4.218], [13.837, 4.713, 10.473], [12.42, 7.583, 10.651], [7.264, 12.415, 7.168], [11.711, 10.121, 7.596], [7.327, 1.723, 1.834]], "Se": [[3.914, 4.63, 12.655], [6.345, 8.643, 2.547], [9.252, 2.506, 9.966], [9.743, 8.668, 8.188], [5.851, 10.552, 7.61], [12.928, 8.075, 6.702], [12.812, 9.972, 0.403], [2.689, 12.287, 9.012], [11.197, 12.276, 4.734], [8.874, 10.922, 1.544], [2.18, 9.969, 11.805], [11.71, 5.683, 9.237], [0.275, 0.449, 3.33], [6.108, 2.379, 3.933], [0.733, 4.9, 1.061], [6.847, 3.629, 7.414], [10.607, 4.054, 2.32], [2.081, 8.221, 1.144], [0.211, 13.002, 10.977], [9.456, 8.789, 4.648], [7.846, 6.035, 10.224], [3.883, 1.533, 10.627], [10.759, 4.78, 12.715], [11.043, 5.271, 5.761], [5.023, 7.97, 12.781], [3.481, 12.448, 4.621], [7.28, 12.235, 4.783], [4.073, 5.53, 2.667], [9.243, 12.416, 8.537], [9.262, 1.125, 6.211], [3.818, 4.561, 8.869], [2.045, 7.75, 8.59], [0.35, 1.797, 8.812], [2.769, 7.84, 4.946], [10.625, 8.191, 12.126], [6.137, 13.776, 0.93], [0.308, 6.636, 11.893], [0.967, 4.81, 6.283], [7.118, 3.797, 0.68], [3.219, 1.964, 1.402], [12.649, 7.192, 2.905], [3.153, 1.547, 6.541], [8.887, 13.152, 12.212], [5.993, 0.221, 8.342], [0.274, 10.335, 3.871], [0.261, 12.52, 6.786], [5.753, 7.171, 7.245], [2.195, 12.182, 1.178]]}}, "structure_relaxed_by_dft": {"cubic_cell_side_angstrom": 13.895, "positions_angstrom": {"As": [[13.548, 2.763, 0.578], [9.599, 0.85, 2.12], [12.967, 13.518, 13.058], [11.592, 1.168, 11.637], [6.056, 11.602, 11.605], [4.544, 10.365, 13.178], [3.833, 11.191, 2.574], [7.494, 8.228, 12.792], [7.556, 6.058, 4.212], [13.067, 1.723, 4.974], [11.043, 10.4, 11.133], [2.279, 3.128, 11.6], [6.95, 9.469, 10.705], [12.187, 13.809, 6.467], [1.572, 1.547, 13.443], [11.396, 11.619, 13.315], [8.569, 7.649, 2.67], [13.037, 9.742, 9.848]], "Ge": [[6.926, 9.987, 0.583], [9.655, 4.726, 10.759], [9.389, 1.688, 12.654], [4.527, 7.146, 9.327], [5.086, 12.086, 9.327], [8.434, 13.02, 0.727], [12.891, 4.73, 3.617], [8.039, 2.92, 5.47], [2.283, 9.362, 3.159], [9.248, 13.563, 4.342], [2.98, 4.243, 1.023], [1.314, 10.198, 0.011], [1.498, 5.615, 8.382], [1.545, 9.351, 6.426], [11.542, 7.476, 4.92], [8.13, 6.166, 7.774], [4.897, 4.98, 6.506], [12.418, 3.397, 12.336], [6.24, 4.616, 2.708], [1.06, 12.431, 4.534], [2.451, 12.59, 11.619], [1.032, 2.535, 6.45], [9.012, 10.304, 9.645], [2.643, 0.949, 8.729], [9.465, 4.524, 4.243], [13.797, 4.592, 10.55], [12.371, 7.535, 10.696], [7.267, 12.411, 7.183], [11.734, 10.085, 7.593], [7.33, 1.727, 1.804]], "Se": [[3.642, 4.765, 12.672], [6.4, 8.625, 2.533], [8.997, 2.513, 10.282], [9.725, 8.625, 8.185], [5.846, 10.554, 7.657], [13.028, 8.062, 6.736], [12.902, 9.891, 0.193], [2.686, 12.368, 9.015], [11.246, 12.335, 4.776], [8.879, 10.948, 1.696], [2.292, 9.996, 11.734], [11.591, 5.579, 9.376], [0.294, 0.454, 3.322], [6.151, 2.398, 3.905], [0.656, 4.893, 1.169], [6.943, 3.672, 7.426], [10.685, 3.957, 2.368], [2.093, 8.22, 1.093], [0.106, 12.99, 10.974], [9.513, 8.718, 4.722], [7.757, 6.048, 10.231], [3.945, 1.603, 10.606], [10.462, 4.842, 12.974], [11.127, 5.216, 5.811], [5.082, 8.012, 12.868], [3.451, 12.459, 4.547], [7.333, 12.198, 4.807], [4.032, 5.488, 2.734], [9.285, 12.381, 8.499], [9.226, 1.074, 6.307], [3.84, 4.708, 8.807], [2.237, 8.086, 8.523], [0.453, 1.89, 8.732], [2.893, 7.956, 4.918], [10.577, 8.279, 12.126], [6.148, 13.774, 0.932], [0.251, 6.649, 11.911], [1.237, 4.843, 5.974], [7.054, 3.779, 0.63], [3.167, 1.917, 1.267], [12.672, 7.159, 2.932], [3.243, 1.533, 6.517], [8.909, 13.091, 12.312], [6.031, 0.198, 8.401], [0.186, 10.374, 3.732], [0.27, 12.524, 6.781], [5.894, 7.234, 7.186], [2.164, 12.206, 1.088]]}}, "run_times": ["melt and quench on a learned NEP in LAMMPS, and an anneal on PET-MAD-S 1.6, 6 runs (96 to 104 atoms): 944 to 1,083 s each on 4 vCPUs (AMD EPYC).", "r²SCAN+rVV10 relaxation in VASP, 6 runs (96 to 104 atoms): 519 to 1,645 s each on 16 vCPUs (AMD EPYC, Intel Xeon).", "r²SCAN response to a field in VASP, 4 runs (96 to 104 atoms): 1,983 to 3,139 s each on 16 vCPUs (AMD EPYC).", "r²SCAN+rVV10 force constants in VASP, 4 runs (96 to 104 atoms): 360 to 1,932 s each on 16 vCPUs (AMD EPYC, Intel Xeon).", "r²SCAN+rVV10 elastic constants in VASP, 6 runs (96 to 104 atoms): 647 to 1,002 s each on 16 vCPUs (AMD EPYC, Intel Xeon).", "HSE06 levels in VASP, 4 runs (96 to 104 atoms): 138 to 242 s each on 16 vCPUs (AMD EPYC, Intel Xeon).", "r²SCAN optical spectrum in VASP, 4 runs (96 to 104 atoms): 487 to 743 s each on 16 vCPUs (AMD EPYC, Intel Xeon)."]}